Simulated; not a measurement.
{"formula": "La2Pd4SnSb3", "space_group": "P-4m2", "property": "optical response and colour of a metal", "method": {"name": "r²SCAN", "program": "dft", "known_error": "In our tests on 21 metals, its reflectance near 633 nm missed the measured one by 4 percentage points in the median, but by 19 to 28 in copper, TiN and AuAl₂, and in an earlier test by 38 in VN."}, "notes": ["The spectrum is that of independent particles, without local fields or spin–orbit coupling. The free electrons' damping isn't calculated, but taken as 0.1 eV. The transitions between bands are smeared by 0.1 eV, and their lifetimes, which would smooth peaks and dips, are left out.", "A reflectance is a flat surface's at normal incidence, and the colour is that of its mirror reflection in daylight. They and ε are means over polarisations. The film is free-standing and has that mean ε, and the sunlight is AM1.5G. The sphere is far smaller than the wavelength, and a value for a range is a mean over photon energy.", "r²SCAN misplaces the f levels of La, so the transitions from or to them are unreliable.", "The lowest plasmon is taken as the first energy at which ε₁ rises through zero with an ε₂ under 2, or under 5 if that zero is sharp. The strongest peak of energy loss can lie far higher. Over 8 eV ε₁ often grazes zero, so the plasmon can be many eV wide, and another zero could have counted. Its energy hasn't been tested against measurement."], "values": {"unscreened_plasma_energy_of_free_electrons_eV": 3.86, "least_unscreened_plasma_energy_over_polarisations_eV": 2.94, "polarisation_of_plasmon_and_onset": "across c", "lowest_plasmon_eV": 12.3, "interband_onset_eV": null, "reflectance_percent": {"450 nm": 42, "550 nm": 48, "633 nm": 50, "650 nm": 50}, "permittivity_at_633_nm": {"ε1": 0.19, "ε2": 16}, "interband_ε2": {"0.5 eV": 51, "0.75 eV": 35, "1 eV": 20, "1.25 eV": 15, "1.5 eV": 16, "2 eV": 15, "3 eV": 11, "5 eV": 7.8}, "colour_CIELAB": {"L*": 75, "a*": 0, "b*": 6, "C*": 6}, "sunlight_absorbed_by_an_opaque_piece_percent": 46, "daylight_through_a_10_nm_film_percent": 32, "width_of_hyperbolic_range_eV": 0.0, "absorption_of_a_small_sphere_in_water_um2_per_um3": {"400 to 700 nm": 19, "700 to 1350 nm": 8.1}, "mean_interband_ε2_from_800_to_2500_nm": 25}, "structure": {"cell": {"a": 4.6, "c": 10.788}, "sites": [["La", "2g", 0, 0.5, 0.2396], ["Pd", "1a", 0, 0, 0], ["Pd", "1b", 0.5, 0.5, 0], ["Pd", "2g", 0, 0.5, 0.6294], ["Sn", "1c", 0.5, 0.5, 0.5], ["Sb", "1d", 0, 0, 0.5], ["Sb", "2g", 0, 0.5, 0.8707]], "relaxed_in": "r²SCAN", "starting_structure": "a calculated one from the Alexandria database"}, "ground_state": {"method": "r²SCAN", "program": "dft", "energy_above_hull_meV_per_atom": 6, "magnetic_order": "none"}, "notes_on_the_results": {"notes": ["The free electrons' plasma energy is 3.86 eV (4.2 across c and 2.9 along c). The plasmon is given for light polarised across c, where the crystal conducts best. That polarisation's ε₁ first rises through zero at 1.65 eV, but with an ε₂ of 16 that is too damped to count as a plasmon. The lowest zero that is sharp, or has little loss, is the plasmon at 12.30 eV.", "For light polarised across c, the ε₂ of the transitions between bands is already over 1 at 0.3 eV, the lowest energy that is looked at, so no onset is given. A clear window, in which it stays under 1 just above the plasmon, is looked for only where the plasmon lies under 5 eV.", "At 633 nm, by axis, ε is −0.77 + 17i across c and 2.1 + 14i along c. Depending on the polarisation, it reflects 52% across c and 45% along c, a contrast of 7 points.", "The absorption of a small sphere of it in water has no strong, clear peak between 0.5 and 5 eV, but rises to 50 μm² per μm³ by 5 eV. The sphere's plasmon needs ε₁ near −3.5 and a small ε₂.", "From 1.89 eV to 2.76 eV, ε₁ is negative for one polarisation and positive for another, and that is the widest of several such stretches. But to count as hyperbolic it has to be larger in size than ε₂ in both, and no such range is 0.05 eV wide. Within that stretch it comes nearest at 2.36 eV, where ε is −1.4 + 13i across c and 2.2 + 12i along c."]}, "run_times": {"this_property": ["r²SCAN single point with independent-particle optics (10 atoms, 256 k-points, 128-point k-mesh for the optics, 187 bands, k·p interpolation between the k-points): 2.8 min on 4 vCPUs (AMD EPYC)."]}}